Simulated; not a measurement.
{"formula": "ZrCoCuSi2", "space_group": "I-4m2", "property": "orbital make-up of the electronic states", "method": {"name": "r²SCAN, with Löwdin's projections of the states", "program": "our DFT code", "known_error": "In our tests on 61 crystals, our DFT code and VASP agreed within 0.05 eV on a centre and 1 point on a share nine times in ten, but another choice of orbitals often changes a share by 10 to 60% of itself, and typically moves a centre by 0.1 eV, or by 0.3 for an early metal's d and 0.7 for a metal's p."}, "notes": ["Our DFT code projects the states on free atoms' orbitals, made orthogonal by Löwdin's method, and our own script averages over energy, so counts and shares are approximate.", "A shell's centre is the mean energy of the middle 80% of its filled states, over all its element's atoms, and its marks are the means around their 10% and 90% points. Its count includes its share of the bonds, so a formally empty shell has one too.", "Energies are from the Fermi level, and states are counted down to −12 eV, or −17 for Zr 4d and Si 3p. A shell may have gaps between its marks, so its centre is a mean and needn't be a level. Weight in a distant band can pull a mark far out, and the centre too.", "Densities of states are of both spins, and are converged to about 5%, except beside narrow peaks and in dips. Those at the Fermi level are averaged over about 0.1 eV, so beside a steep edge they take in its tail.", "The rest of the states lies in shells that aren't named, such as most elements' outer s, or in no orbital, as between the atoms. Most metals' empty p shells aren't projected on, so their neighbours' counts and shares take in part of that weight.", "The remaining notes are on the crystal's structure and ground state.", "r²SCAN puts the magnetic metals Cr, Fe and Co too low in energy beside many of their compounds, so one that has been made can seem unstable, most of all where that element is among its competing phases.", "r²SCAN can give a metal moments that are too large, or that the real one lacks, and can choose the wrong order."], "values": {"filled_shells": {"Zr 4d": {"electrons_per_atom": 3.3, "centre_eV": -2.75, "lower_mark_eV": -7.4, "upper_mark_eV": -0.6}, "Co 3d": {"electrons_per_atom": 8.0, "centre_eV": -2.38, "lower_mark_eV": -4.4, "upper_mark_eV": -1.0}, "Cu 3d": {"electrons_per_atom": 9.7, "centre_eV": -4.47, "lower_mark_eV": -5.6, "upper_mark_eV": -2.8}, "Si 3p": {"electrons_per_atom": 3.1, "centre_eV": -4.33, "lower_mark_eV": -7.6, "upper_mark_eV": -1.6}}, "states_at_the_fermi_level_per_eV_per_atom": 0.29, "mean_states_per_eV_per_atom_in_ranges_from_the_fermi_level": {"−1.5 to 0 eV": 0.55, "−0.3 to 0 eV": 0.21, "0 to 0.3 eV": 0.55, "0 to 1.5 eV": 0.37}, "shares_at_the_fermi_level_percent": {"Co 3d": 45, "Zr 4d": 32, "Si 3p": 9, "Cu 3d": 6, "the rest": 8}, "states_at_the_fermi_level_per_eV_per_atom_of_its_element": {"Zr 4d": 0.46, "Co 3d": 0.64, "Cu 3d": 0.09, "Si 3p": 0.063}}, "structure": {"cell": {"a": 3.716, "c": 10.011}, "sites": [["Zr", "2a", 0, 0, 0], ["Co", "2c", 0, 0.5, 0.25], ["Cu", "2d", 0, 0.5, 0.75], ["Si", "4e", 0, 0, 0.3842]], "relaxed_in": "r²SCAN", "starting_structure": "a calculated one from the Alexandria database"}, "ground_state": {"method": "r²SCAN", "program": "our DFT code", "energy_above_hull_meV_per_atom": 21, "magnetic_order": "antiferromagnetic"}, "notes_on_the_results": {"notes": ["Within 1.5 eV of the Fermi level the density of states, per eV and atom and averaged over about 0.1 eV, is highest (1.06) at −1.35 eV. Within 1.5 eV of the Fermi level it is lowest (0.11) at +1.00 eV."]}, "run_times": {"this_property": ["Our DFT code, r²SCAN single point with density of states (10 atoms, 400 k-points, 2,268-point k-mesh for the density of states, spin-polarised): 73 s on 16 vCPUs (AMD EPYC)."]}}